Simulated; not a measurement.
{"formula": "ZrTaCo2Ir2Zn2", "space_group": "P-4m2", "property": "electric field gradients and quadrupole couplings", "method": {"name": "r²SCAN", "program": "dft", "known_error": "These runs use the DFT code's usual PAW data, as the ground state did."}, "notes": ["The gradients are for atoms at rest. Vzz is the tensor's principal value of largest size. A coupling is the size of eQVzz/h, for the isotope's tabulated quadrupole moment Q (Stone, IAEA, INDC(NDS)-0833, 2021). A site's number counts its element's sites in the structure's order.", "Spin–orbit coupling is left out, which can move the gradients at and beside Ta and Ir. In our tests it moved some heavy elements' by next to nothing, and Bi's in Bi₂Se₃ by over half.", "The gradients are those of the magnetic state, whose order, uneven filling of the orbitals or slight distortion can give a site a gradient or an asymmetry that the structure's symmetry forbids. Where it makes a site's atoms differ, the largest is given. An NQR line leaves out the hyperfine field of that order, which would split it.", "The remaining notes are on the crystal's structure and ground state.", "r²SCAN puts the magnetic metals Cr, Fe and Co too low in energy beside many of their compounds, so one that has been made can seem unstable, most of all where that element is among its competing phases.", "r²SCAN can give a metal moments that are too large, or that the real one lacks, and can choose the wrong order."], "caution": "Some of these results are doubtful; see the notes after them.", "structure": {"cell": {"a": 4.346, "c": 6.149}, "sites": [["Zr", "1a", 0, 0, 0], ["Ta", "1c", 0.5, 0.5, 0.5], ["Co", "2g", 0, 0.5, 0.2597], ["Ir", "2g", 0, 0.5, 0.7391], ["Zn", "1b", 0.5, 0.5, 0], ["Zn", "1d", 0, 0, 0.5]], "relaxed_in": "r²SCAN", "starting_structure": "a calculated one from the Open Quantum Materials Database"}, "values": {"sites": {"Zr": {"Vzz_1e21_V_per_m2": 0.65, "asymmetry": 0.0, "isotope": "91Zr", "quadrupole_coupling_size_MHz": 2.79, "highest_NQR_line_MHz": 0.836}, "Ta": {"Vzz_1e21_V_per_m2": null}, "Co": {"Vzz_1e21_V_per_m2": -0.53, "asymmetry": 0.81, "isotope": "59Co", "quadrupole_coupling_size_MHz": 5.41, "highest_NQR_line_MHz": 1.08}, "Ir": {"Vzz_1e21_V_per_m2": 2.33, "asymmetry": 0.64, "Vzz_axis": "at right angles to c", "isotope": "191Ir", "quadrupole_coupling_size_MHz": 46.0, "highest_NQR_line_MHz": 24.5}, "Zn1": {"Vzz_1e21_V_per_m2": 0.22, "asymmetry": 0.0, "isotope": "67Zn", "quadrupole_coupling_size_MHz": 0.635, "highest_NQR_line_MHz": 0.191}, "Zn2": {"Vzz_1e21_V_per_m2": 0.24, "asymmetry": 0.0, "isotope": "67Zn", "quadrupole_coupling_size_MHz": 0.708, "highest_NQR_line_MHz": 0.212}}}, "ground_state": {"method": "r²SCAN", "program": "dft", "energy_above_hull_meV_per_atom": 38, "magnetic_order": "antiferromagnetic"}, "notes_on_the_results": {"notes": ["In 10²¹ V/m², Vzz comes out as −0.11 (asymmetry 0.00) at Ta. That isn't given as a value, since it changes much with the k-points.", "At Ir, a coarser mesh of k-points changes the gradient by 11%.", "By Löwdin's projections in the DFT code, Ir's d orbitals hold 8.15 electrons, and dxy + dx²−y² − (dxz + dyz)/2 − dz² is −0.05, with z along the axis of Vzz. These counts move charge from anions to cations, so they compare only between sites with like neighbours, and to about 0.03 electron. A positive imbalance makes Vzz more positive, but uneven p orbitals, which aren't counted, often outweigh it.", "The gradient at Ir is less sure than the known error says.", "At Zr, Co, Zn1 and Zn2, a coarser mesh of k-points may change the gradient by up to a quarter, or by 0.04 × 10²¹ V/m² where it is small.", "Where the asymmetry is near 1, Vzz's sign and axis say little."]}, "run_times": {"this_property": ["r²SCAN single point with electric field gradients (8 atoms, 3,388 k-points, spin-polarised): 67 s on 16 vCPUs (AMD EPYC).", "r²SCAN single point with electric field gradients on a coarser k-mesh as a check (8 atoms, 1,694 k-points, spin-polarised): 6.5 min on 4 vCPUs (Intel Xeon).", "r²SCAN single point (8 atoms, 720 k-points, spin-polarised): 67 s on 16 vCPUs (AMD EPYC).", "Together these used 62 vCPU-minutes."]}}